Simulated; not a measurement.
{"formula": "La4Co2Cd3", "space_group": "P2/m", "property": "relaxed structure and formation energy", "method": {"name": "r²SCAN", "program": "dft", "known_error": "On magnetic metals in our tests, it missed measured formation enthalpies by 0.08 eV per atom and volumes by 2% on average. Its competing phases and elements may have used any of our builds. Put on one zero, their energies agreed within 0.13 meV per atom in nine of ten, but about one magnetic run in fifty ended in another state."}, "notes": ["A learned potential took the relaxation's first steps, and DFT finished it. No distortion of lower symmetry was looked for, except any that an order of spins or orbitals brings, so the crystal may be unstable against one.", "The hull is built from a list of measured and predicted phases of these elements, in the same method. Most of those were relaxed by a learned potential and then loosely by DFT, which in a few left the potential's cell as it was.", "In our tests the cohesive energies of 22 transition metals missed by 0.4 eV per atom on average, and a compound carries its elements' errors in proportion.", "The states at the Fermi level are averaged over about 0.1 eV.", "A label such as La1 counts that element's sites, in the structure's order.", "The formation energy is relative to double hcp La, ferromagnetic fcc Co (lower in r²SCAN than its usual form) and hcp Cd.", "Our list of phases has no other structure of this formula, so none was compared.", "r²SCAN puts the magnetic metals Cr, Fe and Co too low in energy beside many of their compounds, so one that has been made can seem unstable, most of all where that element is among its competing phases. In our tests, the formation energies of CoSb, Co₂P, Zr₂Co, HfCo₂, FeGe, FeSi and Cr₃Si lay about 0.1 to 0.2 eV per atom above measured ones, but those of Pt's alloys with Cr or Fe (CrPt₃, FePt, FePt₃ and Fe₃Pt) lay about as far below.", "r²SCAN can give a metal moments that are too large, or that the real one lacks, and can choose the wrong order."], "caution": "Some of these results are doubtful; see the notes after them.", "values": {"formation_energy_eV_per_atom": -0.226, "energy_above_hull_meV_per_atom": 39, "cohesive_energy_eV_per_atom": 3.38, "band_gap_eV": 0.0, "states_at_fermi_level_per_eV_per_atom": 0.74, "unenhanced_sommerfeld_coefficient_mJ_per_K2_per_mol_of_atoms": 1.73, "density_g_per_cm3": 7.12, "volume_Å3_per_atom": 26.19, "magnetic_order": "antiferromagnetic", "kind_of_order_is_decided_in_this_method": false, "net_moment_μB_per_formula_unit": 0.0, "dimensions_of_bonding": 3, "is_polar": false, "nearest_neighbours_Å": {"Co–Co": 2.36, "La–Co": 2.87, "Cd–Cd": 3.06, "Co–Cd": 3.12}, "neighbours": {"La1": "2 Co at 2.87 Å (82° apart), 6 Cd (2 at 3.30, 2 at 3.37 and 2 at 3.60 Å) and 6 La at 3.47 to 4.05 Å", "La2": "4 Co (2 at 3.02 and 2 at 3.03 Å), 6 Cd (2 at 3.44, 2 at 3.50 and 2 at 3.51 Å) and 6 La at 3.78 to 4.10 Å", "Co": "1 Co at 2.36 Å, 6 La (2 at 2.87, 2 at 3.02 and 2 at 3.03 Å) and 2 Cd at 3.12 and 3.23 Å", "Cd1": "2 Co at 3.12 Å, 8 La (4 at 3.30 and 4 at 3.51 Å) and 2 Cd at 3.78 Å", "Cd2": "3 Cd (1 at 3.06 and 2 at 3.78 Å), 1 Co at 3.23 Å and 8 La at 3.37 to 3.60 Å"}, "lowest_mixture_of_other_formulas": [{"formula": "LaCd", "space_group": "Pm-3m", "share_of_atoms": 0.667, "formation_energy_eV_per_atom": -0.374, "structure_is_from": "the Materials Project"}, {"formula": "LaCo3", "space_group": "R-3m", "share_of_atoms": 0.222, "formation_energy_eV_per_atom": -0.036, "structure_is_from": "Alexandria"}, {"formula": "LaCo", "space_group": "P6_3/mmc", "share_of_atoms": 0.111, "formation_energy_eV_per_atom": -0.07, "structure_is_from": "our own calculations"}], "energy_above_that_mixture_meV_per_atom": 39}, "structure": {"cell": {"a": 7.788, "b": 3.775, "c": 8.444, "beta": 108.34}, "sites": [["La", "2m", 0.0895, 0, 0.7157], ["La", "2m", 0.3902, 0, 0.1908], ["Co", "2n", 0.3535, 0.5, 0.9016], ["Cd", "1b", 0, 0.5, 0], ["Cd", "2n", 0.3061, 0.5, 0.5075]], "relaxed_in": "r²SCAN", "before_relaxation": {"source": "a calculated one from the Open Quantum Materials Database", "space_group": "P2/m", "cell": {"a": 7.697, "b": 3.791, "c": 8.366, "beta": 109.79}, "sites": [["La", "2m", 0.096, 0, 0.7201], ["La", "2m", 0.3983, 0, 0.1817], ["Co", "2n", 0.3395, 0.5, 0.8856], ["Cd", "1b", 0, 0.5, 0], ["Cd", "2n", 0.2998, 0.5, 0.4988]]}}, "notes_on_the_results": {"notes": ["The relaxed crystal is itself among the listed phases, one from OQMD.", "The magnetic order is undecided, since the lowest states are too close to rank with confidence."]}, "run_times": {"relaxation_and_ground_state": ["The learned potential PET-OMat, first guess at the structure, which DFT may not use (9 atoms): 8 s on 4 vCPUs (AMD EPYC).", "r²SCAN single point, 2 runs (9 atoms): 11 s (48 k-points, spin-polarised) and 12 s (144 k-points, light settings) on 4 vCPUs (AMD EPYC).", "r²SCAN single point, 23 runs (spin-polarised): from 7 s (9 atoms, 144 k-points, light settings) to 64 s (36 atoms, 96 k-points) on 16 vCPUs, summing to 6.1 min.", "r²SCAN relaxation, 3 runs (spin-polarised): from 22 s (9 atoms, 168 k-points, 6 steps) to 1.9 min (18 atoms, 192 k-points, 4 steps) on 16 vCPUs, summing to 3.4 min.", "r²SCAN single point with band energies (18 atoms, 192 k-points, bands at 152 k-points, spin-polarised): 2.8 min on 16 vCPUs (Intel Xeon).", "Together these used 3.3 vCPU-hours."]}}